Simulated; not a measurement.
{"formula": "SbS", "space_group": "P-3m1", "property": "Seebeck coefficient against doping and temperature", "of": {"carriers": "electrons"}, "method": {"name": "Boltzmann equation at a constant relaxation time, on r²SCAN's bands with spin–orbit coupling and without rVV10", "program": "The DFT code and BoltzTraP2 26.3.1", "known_error": "In our tests on six undoped semimetals at 300 K, it had the wrong sign in four, and missed the measured coefficients by 9 to 177 μV/K. In later tests with the DFT code on ScAs and WSi₂, whose bands overlap by over 1 eV, it had the right signs, and missed their small coefficients by up to 7 μV/K. In our tests on 18 doped crystals with gaps under 1 eV in r²SCAN, it missed 76 measured coefficients by 24 μV/K in the median, and nine in ten by under 100. Our checks add no k-points between the lines that a note describes, so a value can occasionally be off by several times what they show, above all where many bands cross near an edge, as in a supercell."}, "notes": ["The undoped values hang on the gap, and the coefficient above all on the assumption that electrons and holes have the same relaxation time.", "Each mass is that of one parabolic band with as many electrons and the same conductivity or Seebeck coefficient. Those are of the electrons alone, and count the undoped crystal's own among them.", "While one sign of carrier conducts, the coefficient depends on how the relaxation time changes with energy, and not on its length. The second set of values has scattering in proportion to the density of states, which in doped crystals missed measurements by more, nearly always falling short, and sometimes had the wrong sign.", "Doping only moves the Fermi level in the static crystal's bands, which is crude at 10²¹ per cm³. Phonon drag and polarons are left out, and whether the crystal can be so doped or so heated isn't calculated."], "caution": "Some of these results are doubtful; see the notes after them.", "values": {"net_doping_per_cm3": [1e+18, 1e+19, 1e+20, 1e+21], "seebeck_coefficient_microvolt_per_K": {"300 K": [-57, -65, -25, -42], "600 K": [-30, -32, -36, -71], "900 K": [-24, -26, -43, -94]}, "seebeck_coefficient_with_scattering_by_density_of_states_microvolt_per_K": {"300 K": [-114, -113, -30, 12], "600 K": [-76, -74, -41, 11], "900 K": [-54, -53, -37, 15]}, "seebeck_coefficient_by_axis_microvolt_per_K": {"a": {"300 K": [-58, -65, -25, -33], "600 K": [-30, -32, -35, -62], "900 K": [-22, -24, -41, -87]}, "c": {"300 K": [44, 29, -65, -139], "600 K": [2, -7, -104, null], "900 K": [-115, -123, -196, null]}}, "conductivity_over_relaxation_time_1e18_per_ohm_m_s": {"300 K": [6.0, 6.4, 12, 30], "600 K": [8.9, 9.0, 11, 32], "900 K": [11, 11, 12, 32]}, "conductivity_over_relaxation_time_by_axis_1e18_per_ohm_m_s": {"a": {"300 K": [8.9, 9.5, 18, 41], "600 K": [13, 13, 16, 43], "900 K": [16, 16, 17, 44]}, "c": {"300 K": [0.15, 0.15, 0.21, 7.9], "600 K": [0.27, 0.27, 0.33, null], "900 K": [0.48, 0.49, 0.62, null]}}, "undoped_seebeck_coefficient_microvolt_per_K": {"300 K": -56, "600 K": -29, "900 K": -23}, "undoped_seebeck_coefficient_with_scattering_by_density_of_states_microvolt_per_K": {"300 K": -114, "600 K": -76, "900 K": -54}, "undoped_seebeck_coefficient_by_axis_microvolt_per_K": {"a": {"300 K": -57, "600 K": -30, "900 K": -22}, "c": {"300 K": 46, "600 K": 3, "900 K": -114}}, "undoped_conductivity_over_relaxation_time_1e18_per_ohm_m_s": {"300 K": 5.9, "600 K": 8.9, "900 K": 11}, "undoped_conductivity_over_relaxation_time_by_axis_1e18_per_ohm_m_s": {"a": {"300 K": 8.8, "600 K": 13, "900 K": 16}, "c": {"300 K": 0.15, "600 K": 0.27, "900 K": 0.48}}, "undoped_carriers_of_each_sign_per_cm3": {"300 K": 2.5e+19, "600 K": 5.8e+19, "900 K": 9.8e+19}, "fermi_level_above_the_conduction_band_bottom_eV": {"300 K": [0.0, 0.01, 0.08, 0.45], "600 K": [0.02, 0.03, 0.09, 0.44], "900 K": [0.03, 0.04, 0.09, 0.41]}, "conductivity_mass_in_electron_masses": {"300 K": [0.16, 0.16, 0.24, 0.95], "600 K": [0.26, 0.26, 0.33, 0.89], "900 K": [0.37, 0.38, 0.44, 0.88]}, "seebeck_mass_in_electron_masses": {"300 K": [0.56, 0.54, 0.21, 1.4], "600 K": [0.35, 0.34, 0.27, 1.2], "900 K": [0.35, 0.35, 0.34, 1.1]}, "highest_power_factor_over_relaxation_time_1e10_W_per_m_K2_s": {"300 K": 5.4, "600 K": 16, "900 K": 29}, "doping_at_that_power_factor_per_cm3": {"300 K": 1e+21, "600 K": 1e+21, "900 K": 1e+21}, "seebeck_coefficient_at_that_power_factor_microvolt_per_K": {"300 K": -42, "600 K": -71, "900 K": -94}, "gap_of_these_bands_eV": 0.02}, "structure": {"cell": {"a": 3.955, "c": 22.839}, "sites": [["Sb", "2c", 0, 0, 0.1216], ["Sb", "2d", "1/3", "2/3", 0.2769], ["Sb", "2d", "1/3", "2/3", 0.5365], ["S", "2c", 0, 0, 0.3389], ["S", "2d", "1/3", "2/3", 0.0609], ["S", "2d", "1/3", "2/3", 0.8001]], "relaxed_in": "r²SCAN+rVV10", "starting_structure": "a calculated one from the Alexandria database"}, "ground_state": {"method": "r²SCAN+rVV10", "program": "dft", "energy_above_hull_meV_per_atom": 79, "magnetic_order": "none"}, "notes_on_the_results": {"notes": ["The undoped crystal's own electrons and holes change the coefficient by 10 μV/K or more up to 10¹⁹ per cm³ at 300 K, up to 10²⁰ at 600 K and up to 10²⁰ at 900 K, and the second set's often at heavier doping and lower temperature too. Those values hang on the gap, and on giving electrons and holes the same relaxation time. r²SCAN usually makes a gap too narrow. HSE06 gives these bands a gap of 0.05 eV.", "The bands have a gap of 0.02 eV, against an overlap of 0.09 eV without spin–orbit coupling. A narrow gap or an overlap can change much with the method, and these results with it.", "The sums count the calculated bands' states within 1.2 eV of the band edges, with BoltzTraP2's limit on the Fermi function's argument (fd._FD_XMAX) set to 60. For the second set, our script finds the mean squared velocity at each energy in bins of 0.005 meV, on up to eight randomly shifted k-meshes.", "BoltzTraP2 interpolated the bands from 576 k-points that symmetry leaves distinct, and misses further points near the edges by about 1 meV. The crystal's lattice planes lie up to 22.8 Å apart, so each k-point near a band edge was put on a line of 16 across the zone, at right angles to those planes. As a check, the sums were repeated with lines of half as many, and with a Fourier series that is smoother from one line to the next, and on a coarser mesh of the interpolated bands, each time with other random shifts. That changes the given tables of Seebeck coefficients and conductivities by 5% or less, with a coefficient's size taken as at least 86 μV/K and at most 500. Any that it changes by over 5%, or doesn't give, is null, as is an axis's coefficient wherever its conductivity is. So is any mass or power factor that rests on one, or itself changes by over 10%, or whose best doping isn't settled.", "If the real crystal has a gap, even HSE06 may leave it too narrow or closed, since the structure was relaxed without one, which can move the bonds that set it.", "The values without an axis are for grains of all orientations side by side. It can conduct under 5% as well along c as it does at best, so the coefficient there is of little use, and a few carriers of the other sign can set it.", "The highest power factor is sought among the dopings of 10¹⁷ to 10²¹ per cm³ that give the coefficient the carriers' own sign, and leave the Fermi level within 0.5 eV of the gap. At 300, 600 and 900 K it is still rising at one of those limits. At 300, 600 and 900 K its coefficient is under 100 μV/K in size, so the carriers' own conduction of heat would leave a poor thermoelectric.", "The remaining notes are on the crystal's structure and ground state.", "Another structure of this formula, one built by analogy with a form of AsS, in space group C2/c, made of separate Sb₄S₄ molecules, lies 52 meV per atom below the crystal.", "The ground state's bands, in r²SCAN+rVV10, touch or overlap only slightly, and that functional can close a real gap."]}, "run_times": {"this_property": ["r²SCAN single point (12 atoms, 36 k-points): 5 s on 4 vCPUs (AMD EPYC).", "r²SCAN single point (12 atoms, 441 k-points): 7 s on 16 vCPUs (AMD EPYC).", "r²SCAN single point with band energies, 2 runs (12 atoms, 200 k-points): 11 s (bands at 121 k-points) and 14 s (bands at 309 k-points) on 16 vCPUs (AMD EPYC).", "r²SCAN single point with band energies, 2 runs (12 atoms, 200 k-points, bands at 19 k-points): 12 to 15 s each on 4 vCPUs (AMD EPYC).", "r²SCAN+SOC single point with band energies, 4 runs (12 atoms, 225 k-points): from 19 s (bands at 28 k-points) to 47 s (bands at 107 k-points) on 16 vCPUs (AMD EPYC), summing to 2.1 min.", "r²SCAN+SOC single point with band energies, 2 runs (12 atoms, 225 k-points): 47 s (bands at 170 k-points) and 1.9 min (bands at 169 k-points) on 16 vCPUs (Intel Xeon).", "BoltzTraP2, band interpolation and Boltzmann transport, 4 runs (12 atoms, 10 bands): from 43 s (380 irreducible k-points) to 74 s (576 irreducible k-points) on 4 vCPUs (Intel Xeon), summing to 4.1 min.", "Together these used 1.7 vCPU-hours."]}}